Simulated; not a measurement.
{"formula": "SbTe3", "space_group": "P4/mmm", "property": "orbital make-up of the electronic states", "method": {"name": "r²SCAN+rVV10, with Löwdin's projections of the states", "program": "our DFT code", "known_error": "In our tests on 61 crystals, our DFT code and VASP agreed within 0.05 eV on a centre and 1 point on a share nine times in ten, but another choice of orbitals often changes a share by 10 to 60% of itself, and typically moves a centre by 0.1 eV, or by 0.3 for an early metal's d and 0.7 for a metal's p."}, "notes": ["Our DFT code projects the states on free atoms' orbitals, made orthogonal by Löwdin's method, and our own script averages over energy, so counts and shares are approximate.", "A shell's centre is the mean energy of the middle 80% of its filled states, over all its element's atoms, and its marks are the means around their 10% and 90% points. Its count includes its share of the bonds, so a formally empty shell has one too.", "Energies are from the Fermi level, and states are counted down to −17 eV. A shell may have gaps between its marks, so its centre is a mean and needn't be a level. Weight in a distant band can pull a mark far out, and the centre too.", "Densities of states are of both spins, and are converged to about 5%, except beside narrow peaks and in dips. Those at the Fermi level are averaged over about 0.1 eV, so beside a steep edge they take in its tail.", "The rest of the states lies in shells that aren't named, such as most elements' outer s, or in no orbital, as between the atoms.", "These states are calculated without spin–orbit coupling, which would split Sb 5p and Te 5p."], "structure": {"cell": {"a": 4.46, "c": 6.299}, "sites": [["Sb", "1a", 0, 0, 0], ["Te", "1b", 0, 0, 0.5], ["Te", "1c", 0.5, 0.5, 0], ["Te", "1d", 0.5, 0.5, 0.5]], "relaxed_in": "r²SCAN+rVV10", "starting_structure": "a calculated one from the Alexandria database"}, "values": {"filled_shells": {"Sb 5s": {"electrons_per_atom": 1.9, "centre_eV": -9.17, "lower_mark_eV": -12.0, "upper_mark_eV": -3.8}, "Sb 5p": {"electrons_per_atom": 3.0, "centre_eV": -3.26, "lower_mark_eV": -8.3, "upper_mark_eV": -0.4}, "Te 5s": {"electrons_per_atom": 1.9, "centre_eV": -11.75, "lower_mark_eV": -13.5, "upper_mark_eV": -6.6}, "Te 5p": {"electrons_per_atom": 4.0, "centre_eV": -3.54, "lower_mark_eV": -7.0, "upper_mark_eV": -1.0}}, "states_at_the_fermi_level_per_eV_per_atom": 0.57, "mean_states_per_eV_per_atom_in_ranges_from_the_fermi_level": {"−1.5 to 0 eV": 0.48, "−0.3 to 0 eV": 0.54, "0 to 0.3 eV": 0.57, "0 to 1.5 eV": 0.57}, "shares_at_the_fermi_level_percent": {"Te 5p": 54, "Sb 5p": 36, "Te 5s": 5, "Sb 5s": 1, "the rest": 3}, "states_at_the_fermi_level_per_eV_per_atom_of_its_element": {"Sb 5s": 0.024, "Sb 5p": 0.82, "Te 5s": 0.041, "Te 5p": 0.41}}, "ground_state": {"method": "r²SCAN+rVV10", "program": "our DFT code", "energy_above_hull_meV_per_atom": 124, "magnetic_order": "none"}, "notes_on_the_results": {"notes": ["Within 1.5 eV of the Fermi level the density of states, per eV and atom and averaged over about 0.1 eV, is highest (0.66) at the upper end of that range. Within 1.5 eV of the Fermi level it is lowest (0.23) at the lower end of that range.", "The remaining notes are on the crystal's structure and ground state.", "The crystal's relaxation began in space group Pmmm with 4 atoms in the primitive cell, and ended within 0.03 Å of the higher symmetry of space group P4/mmm."]}, "run_times": {"this_property": ["Our DFT code, r²SCAN+rVV10 single point with density of states (4 atoms, 384 k-points, 2,475-point k-mesh for the density of states): 11 s on 16 vCPUs (AMD EPYC)."]}}